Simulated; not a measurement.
{"formula": "Ba2Si3O8", "space_group": "P2_1", "property": "dielectric response", "method": {"name": "r²SCAN perturbation theory, at 0 K", "program": "dft", "known_error": "In our tests against measurements, in r²SCAN, electronic permittivities of main-group and closed-shell compounds were typically 4% too high (65 crystals), and static ones under 20 were 4% off (85, mostly measured at room temperature)."}, "notes": ["The indices and the reflectance, at normal incidence, hold well below the gap and above the vibrations, and the polarisability is by Clausius and Mossotti's relation. A single permittivity is a mean over directions, and the single index and the reflectance follow from the mean electronic permittivity. The principal indices are listed lowest first, and the birefringence is their spread.", "Tensors have x along a and y in the plane of a and b, and a Born tensor is that of the atom at its site's listed position, with a row for each direction of the field. An element's sites are numbered in the structure's order.", "The listed frequencies are harmonic, at Γ and transverse, with each degenerate set given once. Stability away from Γ wasn't calculated.", "The static permittivity is for a cell that keeps its shape, so it leaves out any part from a piezoelectric strain.", "The remaining notes are on the crystal's structure and ground state.", "The gap in r²SCAN is typically 20 to 30% too narrow, by our tests."], "structure": {"cell": {"a": 12.471, "b": 4.693, "c": 13.992, "beta": 93.49}, "sites": [["Ba", "2a", 0.0819, 0, 0.1108], ["Ba", "2a", 0.083, 0.9548, 0.6113], ["Ba", "2a", 0.356, 0.4677, 0.5308], ["Ba", "2a", 0.3568, 0.4557, 0.0328], ["Si", "2a", 0.1497, 0.0222, 0.3886], ["Si", "2a", 0.1506, 0.9312, 0.8884], ["Si", "2a", 0.2236, 0.4324, 0.7753], ["Si", "2a", 0.2239, 0.5289, 0.2758], ["Si", "2a", 0.4715, 0.5256, 0.812], ["Si", "2a", 0.4749, 0.5269, 0.3123], ["O", "2a", 0.0293, 0.9532, 0.4153], ["O", "2a", 0.0309, 0.0097, 0.9152], ["O", "2a", 0.1409, 0.6032, 0.8424], ["O", "2a", 0.1468, 0.356, 0.3474], ["O", "2a", 0.184, 0.8576, 0.2899], ["O", "2a", 0.1898, 0.1004, 0.7923], ["O", "2a", 0.213, 0.4495, 0.1659], ["O", "2a", 0.2135, 0.4991, 0.6644], ["O", "2a", 0.2352, 0.9541, 0.9787], ["O", "2a", 0.2347, 0.9819, 0.4778], ["O", "2a", 0.3429, 0.49, 0.8272], ["O", "2a", 0.3457, 0.497, 0.3252], ["O", "2a", 0.4649, 0.9469, 0.5887], ["O", "2a", 0.4657, 0.9445, 0.0901], ["O", "2a", 0.4962, 0.8587, 0.7855], ["O", "2a", 0.4987, 0.3593, 0.7136]], "relaxed_in": "r²SCAN", "starting_structure": "a calculated one from the Materials Project"}, "values": {"static_permittivity": 8.33, "electronic_permittivity": 2.68, "ionic_permittivity": 5.65, "refractive_index": 1.64, "principal_refractive_indices": [1.628, 1.634, 1.653], "birefringence": 0.025, "reflectance_below_the_gap": 0.059, "electronic_polarisability_Å3_per_formula_unit": 17.5, "static_permittivity_tensor": [[8.11, 0, 0.29], [0, 9.98, 0], [0.29, 0, 6.91]], "electronic_permittivity_tensor": [[2.65, 0, -0.01], [0, 2.67, 0], [-0.01, 0, 2.73]], "born_charges_e": [{"site": "Ba1", "mean": 2.59, "tensor": [[2.52, 0.06, 0.08], [0.04, 2.66, 0.03], [0.11, 0.05, 2.58]]}, {"site": "Ba2", "mean": 2.59, "tensor": [[2.51, -0.04, 0.08], [-0.02, 2.69, -0.03], [0.11, -0.04, 2.56]]}, {"site": "Ba3", "mean": 2.64, "tensor": [[2.61, 0.07, -0.06], [0.05, 2.67, 0.04], [-0.1, 0.06, 2.65]]}, {"site": "Ba4", "mean": 2.64, "tensor": [[2.6, 0.01, -0.07], [0, 2.67, -0.04], [-0.11, -0.02, 2.65]]}, {"site": "Si1", "mean": 2.93, "tensor": [[2.8, 0.14, -0.21], [-0.07, 2.88, 0.05], [-0.1, -0.2, 3.11]]}, {"site": "Si2", "mean": 2.93, "tensor": [[2.81, -0.15, -0.21], [0.09, 2.85, -0.02], [-0.11, 0.19, 3.13]]}, {"site": "Si3", "mean": 3.17, "tensor": [[3.09, 0.25, 0.1], [-0.03, 3.13, 0.1], [-0.09, -0.12, 3.29]]}, {"site": "Si4", "mean": 3.18, "tensor": [[3.11, -0.2, 0.09], [0.04, 3.11, -0.05], [-0.08, 0.17, 3.31]]}, {"site": "Si5", "mean": 3.18, "tensor": [[3.22, 0.27, -0.1], [0.09, 3.08, 0.13], [-0.01, -0.21, 3.23]]}, {"site": "Si6", "mean": 3.18, "tensor": [[3.23, 0.24, -0.1], [0.03, 3.07, 0.15], [-0.04, -0.2, 3.23]]}, {"site": "O1", "mean": -1.83, "tensor": [[-2.1, -0.15, 0.02], [-0.12, -1.78, 0.02], [0.07, 0.06, -1.61]]}, {"site": "O2", "mean": -1.83, "tensor": [[-2.09, 0.2, 0.03], [0.17, -1.78, -0.01], [0.07, -0.05, -1.62]]}, {"site": "O3", "mean": -1.82, "tensor": [[-1.62, 0.28, 0.4], [0.31, -2.23, -0.66], [0.37, -0.56, -1.62]]}, {"site": "O4", "mean": -1.82, "tensor": [[-1.57, -0.32, 0.39], [-0.34, -2.27, 0.66], [0.37, 0.57, -1.63]]}, {"site": "O5", "mean": -1.82, "tensor": [[-1.22, 0.47, 0.21], [0.47, -2.19, -0.57], [0.17, -0.43, -2.05]]}, {"site": "O6", "mean": -1.82, "tensor": [[-1.2, -0.45, 0.23], [-0.46, -2.23, 0.58], [0.2, 0.47, -2.01]]}, {"site": "O7", "mean": -1.82, "tensor": [[-1.62, -0.1, 0.09], [-0.12, -1.58, -0.16], [0.14, -0.24, -2.26]]}, {"site": "O8", "mean": -1.82, "tensor": [[-1.61, 0.09, 0.1], [0.13, -1.58, 0.12], [0.15, 0.18, -2.27]]}, {"site": "O9", "mean": -1.79, "tensor": [[-1.84, 0.04, -0.18], [0.01, -1.6, -0.05], [-0.3, -0.07, -1.93]]}, {"site": "O10", "mean": -1.79, "tensor": [[-1.84, -0.04, -0.17], [-0.01, -1.61, 0.04], [-0.3, 0.06, -1.93]]}, {"site": "O11", "mean": -1.84, "tensor": [[-2.93, -0.22, -0.32], [-0.15, -1.02, -0.07], [-0.19, 0, -1.57]]}, {"site": "O12", "mean": -1.84, "tensor": [[-2.97, -0.01, -0.32], [0, -1.0, 0.03], [-0.19, 0.05, -1.56]]}, {"site": "O13", "mean": -1.79, "tensor": [[-1.71, -0.11, -0.23], [-0.11, -1.73, -0.12], [-0.18, -0.19, -1.94]]}, {"site": "O14", "mean": -1.8, "tensor": [[-1.72, -0.07, -0.24], [-0.08, -1.74, -0.1], [-0.2, -0.17, -1.93]]}, {"site": "O15", "mean": -1.78, "tensor": [[-1.2, -0.4, 0.2], [-0.33, -2.25, 0.7], [0.11, 0.58, -1.89]]}, {"site": "O16", "mean": -1.78, "tensor": [[-1.23, 0.41, 0.21], [0.33, -2.23, -0.68], [0.11, -0.57, -1.89]]}], "infrared_active_frequencies_cm-1": [52, 55, 58, 58, 63, 63, 67, 68, 70, 71, 73, 77, 79, 88, 89, 90, 92, 94, 95, 96, 98, 101, 102, 103, 106, 109, 110, 113, 117, 118, 121, 123, 128, 129, 138, 143, 152, 154, 157, 157, 161, 164, 167, 176, 177, 184, 185, 200, 204, 207, 208, 214, 220, 227, 229, 241, 252, 253, 255, 268, 274, 276, 283, 283, 291, 298, 305, 309, 312, 318, 328, 334, 334, 353, 353, 364, 367, 380, 382, 383, 387, 390, 394, 425, 428, 429, 433, 452, 453, 457, 461, 466, 467, 477, 477, 490, 490, 505, 505, 510, 514, 527, 528, 531, 538, 543, 545, 586, 587, 623, 630, 705, 707, 736, 737, 742, 743, 750, 751, 762, 768, 927, 929, 932, 933, 934, 936, 936, 943, 980, 981, 982, 988, 1005, 1006, 1010, 1014, 1018, 1021, 1022, 1026, 1051, 1053, 1056, 1059, 1064, 1069, 1070, 1084, 1098, 1101, 1102, 1163], "permittivity_that_each_adds": [0.11, 0.0, 0.0, 0.01, 0.01, 0.02, 0.0, 0.0, 0.07, 0.0, 0.01, 0.0, 0.01, 0.28, 0.39, 0.06, 0.0, 0.0, 0.35, 0.02, 0.18, 0.01, 0.05, 0.25, 0.23, 0.25, 0.15, 0.01, 0.03, 0.03, 0.22, 0.0, 0.0, 0.03, 0.0, 0.01, 0.01, 0.62, 0.16, 0.0, 0.37, 0.0, 0.02, 0.0, 0.12, 0.05, 0.02, 0.01, 0.02, 0.05, 0.07, 0.01, 0.01, 0.05, 0.01, 0.0, 0.0, 0.0, 0.0, 0.0, 0.0, 0.0, 0.0, 0.0, 0.0, 0.01, 0.02, 0.0, 0.01, 0.0, 0.01, 0.01, 0.01, 0.0, 0.0, 0.02, 0.01, 0.01, 0.0, 0.01, 0.01, 0.02, 0.0, 0.0, 0.0, 0.03, 0.08, 0.04, 0.07, 0.02, 0.0, 0.09, 0.02, 0.03, 0.0, 0.0, 0.01, 0.05, 0.02, 0.01, 0.01, 0.01, 0.0, 0.03, 0.0, 0.0, 0.01, 0.02, 0.01, 0.0, 0.0, 0.01, 0.01, 0.0, 0.0, 0.02, 0.0, 0.0, 0.0, 0.01, 0.0, 0.0, 0.05, 0.0, 0.01, 0.05, 0.03, 0.0, 0.01, 0.01, 0.04, 0.07, 0.0, 0.0, 0.0, 0.0, 0.04, 0.0, 0.03, 0.0, 0.0, 0.04, 0.0, 0.0, 0.0, 0.0, 0.0, 0.0, 0.0, 0.0, 0.06, 0.0, 0.0], "other_optical_frequencies_cm-1": [], "highest_polar_longitudinal_frequency_cm-1": 1163}, "measured": ["Measured on Ba2Si3O8 (P21/c): refractive index 1.641 (powder, at 656 nm, greatest principal value, immersion).", "Measured on Ba2Si3O8 (P21/c): refractive index 1.645 (powder, at 589 nm, greatest principal value, immersion).", "Measured on Ba2Si3O8 (orthorhombic): refractive index 1.645 (single crystal, at 589 nm, greatest principal value).", "Measured on Ba2Si3O8 (P21/c): static permittivity 8.2 (polycrystal, 98.6% dense, Hakki-Coleman resonator)."], "ground_state": {"method": "r²SCAN", "program": "dft", "energy_above_hull_meV_per_atom": 0, "magnetic_order": "none"}, "notes_on_the_results": {"notes": ["Of the 5.65 that the ions add to the mean permittivity, 0.62 comes from the vibration at 154 cm⁻¹ (kinetic energy 47% O, 37% Ba and 16% Si). The lowest vibration that adds 0.1 or more is at 52 cm⁻¹ (69% Ba and 23% O), and adds 0.11. The polar vibrations' mean frequency, weighted by what each adds and taken over inverse squares, is 120 cm⁻¹.", "The lowest optical vibration's kinetic energy is 69% Ba and 23% O, and the highest one's 62% O and 38% Si."]}, "run_times": {"this_property": ["r²SCAN DFPT Γ-point phonons, permittivity and Born charges with their ground state (52 atoms, 12 k-points): 84 min on 16 vCPUs (AMD EPYC)."]}}